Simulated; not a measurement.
{"fragment": "RuCp2", "formula": "RuC10H10", "abbreviations": {"Cp": "cyclopentadienyl, C5H5"}, "face": "RuAl(110)", "about": "Part of a network of reactions for the thermal atomic layer deposition of RuAl on itself. The slab was cut from the crystal at rev-vdW-DF2's lattice (a = 2.993 Å), and is 6.3 Å thick, with its lowest 50% of atoms held and Al and Ru outermost. In rev-vdW-DF2 its surface energy is 42% above that of the lowest face that was tried, (100), at chemical potentials midway between those of the film's equilibria with its two neighbouring solids. In rev-vdW-DF2's tests of this slab with Cl, CO and an adatom, a finer k-mesh than the energies' moved an energy of adsorption by up to 0.007 eV (0.4%), a wider cell (where the site was the same) by 0.01 eV (0.6%), and more held layers by 0.05 eV (2.7%), where the percentages are of those energies' mean size. The clean slab has no moment in rev-vdW-DF2, but r²SCAN+rVV10 has a magnetic state that is 1 meV an atom lower, which isn't used.", "method": "Plane-wave PAW DFT. rev-vdW-DF2 made the structures and vibrations, from starts that learned potentials proposed, and r²SCAN+rVV10, optB88-vdW and RPBE are single points on those structures. optB88-vdW is close kin to rev-vdW-DF2, so their agreement shows little, and RPBE has no dispersion, so it binds large fragments too weakly. A star marks what is adsorbed. Each fragment is alone in its cell on a clean face, where a film that grows is crowded and rough. Energies are electronic, with no zero-point energy unless they say so. The slab is Al56Ru56, with its lowest 56 atoms held, in a cell of 1.77 nm² by 27.5 Å, with a dipole correction. Its k-mesh is 2×2 shifted for structures and 3×3 shifted for energies, which are extrapolated from a Gaussian smearing of 0.2 eV. Each energy had a search for lower electronic states. rev-vdW-DF2's also tested for a magnet, and the other methods have spin only where it found one. Free molecules and solids were relaxed in rev-vdW-DF2 too, in cells and meshes of their own, and each method has one cutoff for them and the slab. Atoms count as bonded within 1.22 times the sum of their covalent radii plus 0.1 Å, and hollows of different stacking aren't told apart. Wavenumbers are with the slab held still, so by the reduced mass the stretch of a bond to one of its atoms is too low, by up to about half where that atom is much the lighter.", "search": "The learned potential PET-MAD relaxed 112 starts, which were made by bringing the free molecule down onto the face, so a form that lies behind a barrier isn't among them. It then tried 96 changes to the lowest. Another learned potential relaxed 144 more starts. DFT relaxed 4 of the proposed structures. Its metal stayed off the slab. ", "known_errors": ["Against 9 binding energies of H, O and small molecules on Ru, Rh and Ir, derived from measurements, the mean absolute error was 0.33 eV (29% of the mean size) in rev-vdW-DF2, 0.49 (43%) in r²SCAN+rVV10, 0.33 (29%) in optB88-vdW and 0.29 (25%) in RPBE. In rev-vdW-DF2, all of them were too strong. RPBE's error is mostly that of NH₃ and two alkanes, which it binds too weakly or not at all. In rev-vdW-DF2, 7 differences between them of over 0.2 eV (0.61 on average) were 25% off, and 100% had the right sign. So rev-vdW-DF2 missed our pass mark (0.2 eV and 25%, with differences under 50% off and 85% right in sign). Trends between faces are barely tested. No measured case had a halogen, a precursor or a large ligand, or was on Mo or a compound.", "In all 26 whole reactions that were checked against tabulated enthalpies (of metal halides, carbonyls and RuO₄), all four methods put the way from the gaseous precursor to the film too far uphill, by a mean 1.6 to 1.9 eV a molecule (47% to 57% of the mean size). Their spread doesn't show this error, and how it's shared among the steps is unknown.", "A random 75 early fragments were searched again, about three times as hard and from another seed. In rev-vdW-DF2 that found a state over 0.1 eV lower (3% of a mean formation energy) in 6 of them, by at most 0.8 eV. The larger ones among them had had about 50 to 65 starts on PET-MAD, where later ones have 112."], "first_starts_that_became_something_else_on_PET-MAD": {"Ru(cyclo[CCHCHCHCH])(Cp)* + H*": 3}, "adsorption_energy_eV": {"reaction": "RuCp2(g) → RuCp2*", "rev-vdW-DF2": -0.86, "r²SCAN+rVV10": -1.01, "optB88-vdW": -0.86, "RPBE": 0.28, "range": "1.29 eV, 171% of their mean size (0.15 eV without RPBE)", "signs": "differ, but only by RPBE's"}, "formation_energy_eV": {"reaction": "Ru(solid) + 10 CH4(g) → RuCp2* + 15 H2(g)", "rev-vdW-DF2": 11.09, "r²SCAN+rVV10": 12.33, "optB88-vdW": 11.09, "RPBE": 13.25, "range": "2.16 eV, 18% of their mean size (1.24 eV without RPBE)", "signs": "agree"}, "desorption": {"about": "Whole, by detailed balance with an ideal gas, assuming that every collision sticks with no barrier, on 15 sites a nm². It may react sooner. The adsorbate's atoms vibrate harmonically on a rigid slab, with imaginary modes and those under 50 cm⁻¹ raised to that, which understates the entropy of what is loosely bound.", "°C": [200, 300, 400], "rev-vdW-DF2_zero_point_change_on_adsorbing_eV": -0.05, "free_energy_of_adsorption_at_10_Pa_eV": {"rev-vdW-DF2": [0.35, 0.6, 0.85], "r²SCAN+rVV10": [0.2, 0.45, 0.7], "optB88-vdW": [0.34, 0.59, 0.84]}, "log10_rate_constant_per_s": {"rev-vdW-DF2": [7.4, 9.0, 10.0], "r²SCAN+rVV10": [5.9, 7.7, 8.9], "optB88-vdW": [7.4, 8.9, 10.0], "range": [1.5, 1.3, 1.1]}, "unbound_at_this_structure_or_too_weakly_bound_for_a_rate_in": ["RPBE"]}, "in_rev-vdW-DF2": {"bonded": "C to 1 Ru (×2)", "bonds_to_the_slab_Å": {"C8–Ru(s)": [2.41], "C10–Ru(s)": [2.43]}, "own_bonds_Å": {"Ru1–C2": 2.19, "Ru1–C4": 2.21, "C2–C4": 1.43, "Ru1–C6": 2.19, "C4–C6": 1.43, "Ru1–C8": 2.18, "C6–C8": 1.44, "Ru1–C10": 2.19, "C2–C10": 1.44, "C8–C10": 1.46, "Ru1–C12": 2.18, "Ru1–C14": 2.19, "C12–C14": 1.43, "Ru1–C16": 2.19, "C14–C16": 1.43, "Ru1–C18": 2.18, "C16–C18": 1.43, "Ru1–C20": 2.18, "C12–C20": 1.44, "C18–C20": 1.44}, "bader_charge_e": 0.02, "bader_charges_e": {"Ru1": 0.63, "C2": -0.1, "C4": -0.09, "C6": -0.1, "C8": -0.21, "C10": -0.2, "C12": -0.1, "C14": -0.1, "C16": -0.1, "C18": -0.1, "C20": -0.1}, "work_function_eV": {"clean": 4.91, "with_it": 4.15}, "d_band_centre_of_the_bonded_atoms_when_clean_eV": -0.83, "largest_move_of_a_slab_atom_Å": 0.1, "wavenumbers_cm-1": "15 25 49 50 54 85 134 164 168 326 373 380 393 436 440 546 561 580 581 778 787 798 805 808 814 815 824 835 843 852 870 880 883 929 987 990 1004 1020 1036 1041 1043 1077 1098 1173 1240 1287 1310 1343 1344 1368 1372 1397 1398 2620 2670 3127 3131 3131 3139 3141 3146 3147 3154", "poses_and_their_eV_above_it_on_the_structures_mesh": [["C to 1 Ru (×2)", 0.0], ["no bond to the slab", 0.05]], "structure_Å": "Ru1 0.00 0.00 4.35; C2 1.85 -0.51 3.30; H3 2.84 -0.10 3.52; C4 1.29 -1.72 3.84; H5 1.78 -2.38 4.55; C6 -0.01 -1.90 3.27; H7 -0.68 -2.74 3.46; C8 -0.26 -0.83 2.35; H9 -1.28 -0.56 1.97; C10 0.91 0.04 2.37; H11 0.96 1.10 1.98; C12 0.33 1.48 5.92; H13 1.29 1.94 6.14; C14 -0.66 1.98 5.01; H15 -0.57 2.88 4.40; C16 -1.78 1.09 5.03; H17 -2.68 1.19 4.43; C18 -1.49 0.03 5.95; H19 -2.14 -0.80 6.19; C20 -0.19 0.27 6.50; H21 0.32 -0.35 7.24; Ru(s) -0.96 -1.12 0.06; Ru(s) 1.44 0.58 0.06"}, "run_times": ["a search for a fragment's poses with the learned potential PET-MAD (133 atoms): 1,678 s on 16 vCPUs (Intel Xeon).", "relaxations with a learned potential, and not DFT (133 atoms): 27 s on one shared H100.", "rev-vdW-DF2 relaxation of a slab, 5 runs (112 to 133 atoms): 59 to 2,147 s each on 16 vCPUs (AMD EPYC, Intel Xeon).", "rev-vdW-DF2 single point on a slab, with a search for lower electronic states, 4 runs (112 to 133 atoms): 66 to 1,027 s each on 16 vCPUs (AMD EPYC, Intel Xeon).", "r²SCAN+rVV10 single point on a slab, with a search for lower electronic states, 2 runs (112 to 133 atoms): 235 to 829 s each on 16 vCPUs (AMD EPYC, Intel Xeon).", "optB88-vdW single point on a slab, with a search for lower electronic states, 2 runs (112 to 133 atoms): 113 to 145 s each on 16 vCPUs (AMD EPYC, Intel Xeon).", "RPBE single point on a slab, with a search for lower electronic states, 2 runs (112 to 133 atoms): 84 to 245 s each on 16 vCPUs (Intel Xeon).", "rev-vdW-DF2 force constants of an adsorbate by finite differences in the DFT code, 4 runs (133 atoms): 963 to 2,969 s each on 16 vCPUs (AMD EPYC, Intel Xeon)."]}